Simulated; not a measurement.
{"formula": "La2Ga2Al", "space_group": "C2/m", "property": "Bader charges", "method": {"name": "r²SCAN, with Bader's analysis of the density", "program": "our DFT code", "known_error": "In our tests on over 100 crystals, our DFT code's and VASP's mean charges of an element differed by 0.01 e in the median, and by about 0.3 e at most, in perchlorates, where our DFT code's match a calculation with all the electrons."}, "notes": ["Sites are numbered by element in the order of the structure's list, and are given only where an element's atoms differ by 0.05 e or more.", "A Bader charge is not an oxidation state: in a salt it's usually smaller, and in an alloy it also counts how the atoms share the space.", "Our own script averages the atoms' charges, and gives any maximum of the density on a bond between two like atoms of a non-metal or metalloid to those atoms.", "Electrons between the atoms, as in an electride, count as an atom's unless the density has a maximum there.", "The remaining notes are on the crystal's structure and ground state.", "r²SCAN can give a metal moments that are too large, or that the real one lacks, and can choose the wrong order."], "structure": {"cell": {"a": 11.643, "b": 4.5, "c": 10.906, "beta": 118.04}, "sites": [["La", "4i", 0.0002, 0, 0.1682], ["La", "4i", 0.1852, 0, 0.6006], ["Ga", "4i", 0.343, 0, 0.9373], ["Ga", "4i", 0.4864, 0, 0.6148], ["Al", "4i", 0.2892, 0, 0.1537]], "relaxed_in": "r²SCAN", "starting_structure": "a calculated one from the Alexandria database"}, "values": {"mean_charges_e": {"La": 1.23, "Ga": -1.45, "Al": 0.45}, "charges_of_unlike_sites_e": {"La1": 1.27, "La2": 1.18}, "mean_basin_volumes_Å3": {"La": 25.9, "Ga": 28.5, "Al": 17.1}}, "ground_state": {"method": "r²SCAN", "program": "our DFT code", "energy_above_hull_meV_per_atom": 27, "magnetic_order": "antiferromagnetic"}, "run_times": {"this_property": ["Our DFT code, r²SCAN single point with Bader charges (20 atoms, 225 k-points, spin-polarised): 1.9 min on 16 vCPUs (AMD EPYC)."]}}